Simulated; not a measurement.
{"property": "hyperfine couplings of a paramagnetic defect, as ESR and ENDOR would see them", "host": "wurtzite AlN", "formula": "AlN", "defect": "Au on a site of Al", "symbol": "Au_Al", "charge": 0, "spin_S": "1", "method": "Every coupling is calculated by DFT, and not measured, in the plane-wave PAW program VASP 6.6.1 (a patched build), with the tensors as in Szász, Hornos, Marsman and Gali (Phys. Rev. B 88, 075202). Each is under its method's name: the screened hybrid HSE06; DD-PBE0, an unscreened hybrid with a share of 1/ε∞ = 0.236 of exact exchange (with ε∞ from r²SCAN in our DFT code); the meta-GGA r²SCAN; or the GGA PBEsol. With less exact exchange a trapped carrier tends to spread further. The cell has 160 sites, on r²SCAN's lattice from our DFT code, with the Γ point alone, a cutoff of 400 eV and the PAW files Al_GW, Au and N. The starting structure and the spin came from an earlier search over sites, shapes and spins, in r²SCAN and HSE06 in our DFT code. That state was first relaxed more tightly in HSE06 in that program. HSE06 relaxed it at that spin, aiming at forces under 0.05 eV/Å. Each method was then made self-consistent at that one structure and spin, from HSE06's orbitals. To show the one k-point's error, which is probably smaller in the hybrids, PBEsol was also run on a 2×2×2 Monkhorst–Pack mesh. The contact term includes VASP's perturbative term for the core's polarisation at Au and N, which VASP finds with a GGA's potential in every method. It leaves out the frozen core's polarisation at Al. No quadrupole coupling is given for Au, as the field gradient there depends too much on the PAW file or on spin–orbit coupling. No zero-field splitting is given, since this method can't give one for spins on heavier atoms or on separate anions. The calculation is scalar-relativistic, with no spin–orbit coupling, and so has no g shift and no orbital term. It has no vibrations either. Nuclear spins, moments and abundances are from EasySpin's table, after Stone (IAEA INDC(NDS)-0658 and 0650).", "lab_check": "For transition-metal guests' own nuclei, the method missed its check against 28 measured couplings: HSE06's median error in a coupling's size was 39%, with 8 within 30%. DD-PBE0's was 39%, r²SCAN's 51% and PBEsol's 48%. Even the 16 d³ and d⁵ ions of V to Fe, which have little orbital moment, were all too small in size in HSE06, by 30 to 57%. The 5 d⁷ and d⁸ ions of Co, Ni and Cu, whose orbital term is left out, were all too large, by 15 to 216%. For nuclei other than transition-metal guests' own, the method passed its check against 73 measured couplings of 45 centres: HSE06's median error in a coupling's size was 7%, with 65 within 30%. DD-PBE0's was 7%, r²SCAN's 10% and PBEsol's 19%. HSE06's median error in 16 measured quadrupole couplings' sizes was 8%, and 58 of 71 centres had the point group of their source's model. Signs weren't checked, and many of the measured values were read from abstracts or from others' tables. Another 8 measured centres have no finished calculation.", "known_error": "In tests in HSE06 on a few centres, the largest coupling of the atom with the most spin changed by up to 7% in a cell twice as large (5 centres, in SiC, AlN, Si₃N₄ and HfO₂), by up to 3% with a higher cutoff and finer grids (9 centres), and by under 1% when relaxed further (10). In the first two of those tests, weaker couplings changed by up to 11% and 6%. All of those were at the Γ point. For five more centres in smaller cells of InGaZnO₄, In₂O₃ and ZnO, three of them at a mean-value point, the higher cutoff and finer grids changed none by over 4%. In narrower gaps the spin reaches further, and the errors are larger: for Se⁺ in Si, in PBEsol, 512 sites on a mesh changed the nearest Si's coupling by about 20%, and a weaker one by over a factor of two. Each PAW file was tested on a few small radicals or free ions, against all-electron X2C in PySCF in the same functional, with the coupling's operator by our own code. Each isotope below has VASP's error in a for the worst test with s-like spin, and for the worst with pure p or d spin, whose a comes from polarisation alone, where there was such a test. Those errors are percentages of the all-electron HSE06 value, and a positive one lies on the side away from zero. With p or d spin, much of r²SCAN's and PBEsol's difference from HSE06 in a is this error in the core's treatment, so b and the atoms' spins compare the functionals more fairly. The field gradients weren't tested in that way. Quadrupole couplings of B, Zn, Ga, Ge and In may be somewhat off. Searching 47 defects again, with three times the random moves, found a state that was over 0.1 eV lower at 5 of their 154 stable charges (3%), all in oxides.", "definitions": "Couplings are for H = S·A·I, with the state's whole spin S, and include the sign of the isotope's magnetic moment. The isotropic part a is the contact term. The axial part b is half of the dipolar principal value of largest size, so an axial tensor has a + 2b along its axis and a − b across it. At g = 2, 28.0 MHz splits a line by 1 mT. Vzz is the electric field gradient's principal value of largest size, and η is |Vxx − Vyy|/|Vzz|. In the methods other than HSE06, b and Vzz are from the principal values whose axes lie nearest to HSE06's. An atom's spin is the net spin, in electrons, of all the space that is nearer to it than to any other atom, so a vacancy's is shared among its neighbours. The parts by angular momentum are those within its PAW sphere, which misses much of a diffuse orbital and can take in some of a neighbour's. Places are in Å from the defect's middle. They and the axes are in the Cartesian frame of the primitive cell below. A small v is a vacancy.", "notes": ["Another state, with S = 0, was relaxed too, and in HSE06 lies 0.36 eV above this one.", "Spin lies in the d shell of Au. Except in high-spin d⁵ and octahedral d³, the missing orbital term can change its couplings by up to a factor of three, or even their sign.", "The quadrupole coupling of Al may be somewhat too small, through its PAW file."], "structure_in_HSE06": {"in_words": "One Au lies on a 4-fold site of Al, with 4 N at 2.11 to 2.19 Å.", "atoms_as_element_x_y_z_spin": ["Au 0.00 0.00 0.00 0.62", "N -0.14 2.02 -0.60 0.17", "N 1.67 -1.15 -0.60 0.17", "N -0.09 -0.07 2.17 0.37", "N -1.81 -1.07 -0.60 0.41"]}, "spin_on_all_atoms_by_element": {"HSE06": {"Al": 0.06, "Au": 0.62, "N": 1.32}, "DD-PBE0": {"Al": 0.06, "Au": 0.62, "N": 1.32}, "r²SCAN": {"Al": 0.06, "Au": 0.61, "N": 1.33}, "PBEsol": {"Al": 0.1, "Au": 0.59, "N": 1.31}, "PBEsol on the mesh": {"Al": 0.1, "Au": 0.6, "N": 1.3}}, "isotopes": {"¹⁹⁷Au": {"I": "3/2", "γ/2π_MHz/T": 0.741, "Q_barn": 0.547, "natural_abundance_percent": 100.0, "tests_on_radicals": {"with pure d spin": {"all_electron_a_in_HSE06_MHz": -179, "VASP's_error_percent": {"HSE06": -9, "PBEsol": 14}}, "with s-like spin": {"all_electron_a_in_HSE06_MHz": 2786, "VASP's_error_percent": {"HSE06": 5, "r²SCAN": 8, "PBEsol": 12}}, "VASP's_error_in_b_in_HSE06_percent": 25}}, "¹⁴N": {"I": "1", "γ/2π_MHz/T": 3.078, "Q_barn": 0.02044, "natural_abundance_percent": 99.632, "tests_on_radicals": {"with s-like spin": {"all_electron_a_in_HSE06_MHz": 127, "VASP's_error_percent": {"HSE06": 2, "r²SCAN": 13, "PBEsol": 5}}, "with pure p spin": {"all_electron_a_in_HSE06_MHz": 26.2, "VASP's_error_percent": {"HSE06": 6, "r²SCAN": 67, "PBEsol": 22}}, "VASP's_error_in_b_in_HSE06_percent": 3}}, "²⁷Al": {"I": "5/2", "γ/2π_MHz/T": 11.103, "Q_barn": 0.1466, "natural_abundance_percent": 100.0, "tests_on_radicals": {"with s-like spin": {"all_electron_a_in_HSE06_MHz": 640, "VASP's_error_percent": {"HSE06": -1, "r²SCAN": -5, "PBEsol": 0}}, "with pure p spin": {"all_electron_a_in_HSE06_MHz": -118, "VASP's_error_percent": {"HSE06": 4, "r²SCAN": 11, "PBEsol": -4}}, "VASP's_error_in_b_in_HSE06_percent": 0}}}, "about_the_shells": "No symmetry was imposed on the runs. The approximate point group has those of the crystal's operations that keep the nearby atoms within 0.07 Å (0.2 Å in a flexible network, if its bonds match), and the main spins and their couplings within 15%, in HSE06 or on a mesh if one was run. Spins and tensors are averaged over it, since the supercell and its k-point often have less symmetry than the defect. Where they split like nuclei by more than that, the group found is too low. A shell is the nuclei of one element that lie about as far from the defect's middle and whose principal values match within about 5% of the largest, by symmetry or by chance. Its values are their mean, and its place, neighbours and axis are those of one of them. Only the defect's own atoms, those with the most spin and the most strongly coupled are given, and none that lies nearly as close to the defect's image in the next cell. The values are for one frozen structure, whose spin can be gathered on fewer atoms than ESR finds. A real centre that hops or tunnels between like distortions shows their average, and one on another of the host's sites may differ.", "approximate_point_group": "Cs", "shells": [{"nucleus": "¹⁹⁷Au", "count": 1, "role": "the defect's own and the one with the most spin in HSE06", "place_Å": "0.00 0.00 0.00", "neighbours": "4 N at 2.11 to 2.19 Å", "spin_on_each_atom": {"HSE06": 0.62, "DD-PBE0": 0.622, "r²SCAN": 0.613, "PBEsol": 0.594, "PBEsol on the mesh": 0.6}, "spin_in_its_sphere_in_HSE06": {"s": -0.018, "p": 0.082, "d": 0.518}, "isotropic_a_MHz": {"HSE06": -102, "DD-PBE0": -101, "r²SCAN": -74.4, "PBEsol": -38.6, "PBEsol on the mesh": -38.6}, "core's_part_of_a_in_HSE06_MHz": -44.9, "axial_b_MHz": {"HSE06": -5.5, "DD-PBE0": -5.5, "r²SCAN": -5.44, "PBEsol": -5.33, "PBEsol on the mesh": -5.39}, "principal_values_in_HSE06_MHz": [-113, -100, -91.9], "axis_of_b_in_HSE06": "-0.50 0.87 0.00"}, {"nucleus": "¹⁴N", "count": 1, "place_Å": "-1.81 -1.07 -0.60", "from_the_nearest_atom_with_the_most_spin_Å": 2.19, "neighbours": "3 Al at 1.87 to 1.89 Å and 1 Au at 2.19 Å", "spin_on_each_atom": {"HSE06": 0.414, "DD-PBE0": 0.412, "r²SCAN": 0.395, "PBEsol": 0.357, "PBEsol on the mesh": 0.358}, "spin_in_its_sphere_in_HSE06": {"s": 0.013, "p": 0.281}, "isotropic_a_MHz": {"HSE06": 11.5, "DD-PBE0": 11.2, "r²SCAN": 16.8, "PBEsol": 8.6, "PBEsol on the mesh": 8.96}, "core's_part_of_a_in_HSE06_MHz": -10.3, "axial_b_MHz": {"HSE06": 9.98, "DD-PBE0": 9.93, "r²SCAN": 9.59, "PBEsol": 8.17, "PBEsol on the mesh": 8.26}, "principal_values_in_HSE06_MHz": [31.4, 1.99, 0.98], "axis_of_b_in_HSE06": "0.82 0.47 0.32", "quadrupole_coupling_eQVzz/h_MHz": {"HSE06": 4.17, "DD-PBE0": 4.16, "r²SCAN": 3.99, "PBEsol": 3.68, "PBEsol on the mesh": 3.74}, "η_in_HSE06": 0.09}, {"nucleus": "¹⁴N", "count": 1, "place_Å": "-0.09 -0.07 2.17", "from_the_nearest_atom_with_the_most_spin_Å": 2.18, "neighbours": "3 Al at 1.87 to 1.88 Å and 1 Au at 2.18 Å", "spin_on_each_atom": {"HSE06": 0.37, "DD-PBE0": 0.368, "r²SCAN": 0.355, "PBEsol": 0.326, "PBEsol on the mesh": 0.327}, "spin_in_its_sphere_in_HSE06": {"s": 0.013, "p": 0.252}, "isotropic_a_MHz": {"HSE06": 11.8, "DD-PBE0": 11.6, "r²SCAN": 16.5, "PBEsol": 9.13, "PBEsol on the mesh": 9.28}, "core's_part_of_a_in_HSE06_MHz": -9.34, "axial_b_MHz": {"HSE06": 8.9, "DD-PBE0": 8.86, "r²SCAN": 8.58, "PBEsol": 7.38, "PBEsol on the mesh": 7.43}, "principal_values_in_HSE06_MHz": [29.6, 3.47, 2.29], "axis_of_b_in_HSE06": "-0.01 0.00 1.00", "quadrupole_coupling_eQVzz/h_MHz": {"HSE06": 3.85, "DD-PBE0": 3.84, "r²SCAN": 3.7, "PBEsol": 3.48, "PBEsol on the mesh": 3.47}, "η_in_HSE06": 0.05}, {"nucleus": "¹⁴N", "count": 2, "place_Å": "1.67 -1.15 -0.60", "from_the_nearest_atom_with_the_most_spin_Å": 2.12, "neighbours": "3 Al at 1.83 to 1.88 Å and 1 Au at 2.12 Å", "spin_on_each_atom": {"HSE06": 0.167, "DD-PBE0": 0.167, "r²SCAN": 0.169, "PBEsol": 0.17, "PBEsol on the mesh": 0.168}, "spin_in_its_sphere_in_HSE06": {"s": 0.004, "p": 0.113}, "isotropic_a_MHz": {"HSE06": 2.85, "DD-PBE0": 2.76, "r²SCAN": 4.97, "PBEsol": 1.86, "PBEsol on the mesh": 1.93}, "core's_part_of_a_in_HSE06_MHz": -4.24, "axial_b_MHz": {"HSE06": 3.37, "DD-PBE0": 3.36, "r²SCAN": 3.3, "PBEsol": 2.97, "PBEsol on the mesh": 2.99}, "principal_values_in_HSE06_MHz": [9.6, -1.59, 0.56], "axis_of_b_in_HSE06": "0.88 -0.01 -0.48", "quadrupole_coupling_eQVzz/h_MHz": {"HSE06": 2.27, "DD-PBE0": 2.26, "r²SCAN": 2.26, "PBEsol": 2.17, "PBEsol on the mesh": 2.16}, "η_in_HSE06": 0.16}, {"nucleus": "²⁷Al", "count": 2, "place_Å": "-1.64 -2.81 0.07", "from_the_nearest_atom_with_the_most_spin_Å": 3.25, "neighbours": "4 N at 1.87 to 1.89 Å", "spin_on_each_atom": {"HSE06": 0.002, "DD-PBE0": 0.002, "r²SCAN": 0.002, "PBEsol": 0.004, "PBEsol on the mesh": 0.005}, "spin_in_its_sphere_in_HSE06": {"s": -0.002, "p": -0.002, "d": 0.004}, "isotropic_a_MHz": {"HSE06": -8.58, "DD-PBE0": -8.49, "r²SCAN": -8.56, "PBEsol": -6.61, "PBEsol on the mesh": -5.81}, "axial_b_MHz": {"HSE06": 0.32, "DD-PBE0": 0.33, "r²SCAN": 0.28, "PBEsol": 0.33, "PBEsol on the mesh": 0.3}, "principal_values_in_HSE06_MHz": [-9.11, -8.7, -7.93], "axis_of_b_in_HSE06": "-0.09 0.95 -0.30", "quadrupole_coupling_eQVzz/h_MHz": {"HSE06": -2.58, "DD-PBE0": -2.58, "r²SCAN": -2.54, "PBEsol": -2.6, "PBEsol on the mesh": -2.58}, "η_in_HSE06": 0.3}, {"nucleus": "²⁷Al", "count": 2, "place_Å": "1.49 -1.00 2.58", "from_the_nearest_atom_with_the_most_spin_Å": 3.14, "neighbours": "4 N at 1.87 to 1.90 Å", "spin_on_each_atom": {"HSE06": 0.001, "DD-PBE0": 0.001, "r²SCAN": 0.001, "PBEsol": 0.003, "PBEsol on the mesh": 0.003}, "spin_in_its_sphere_in_HSE06": {"s": -0.002, "p": -0.002, "d": 0.002}, "isotropic_a_MHz": {"HSE06": -6.7, "DD-PBE0": -6.62, "r²SCAN": -6.75, "PBEsol": -4.97, "PBEsol on the mesh": -4.92}, "axial_b_MHz": {"HSE06": 0.29, "DD-PBE0": 0.29, "r²SCAN": 0.27, "PBEsol": 0.32, "PBEsol on the mesh": 0.33}, "principal_values_in_HSE06_MHz": [-7.26, -6.72, -6.12], "quadrupole_coupling_eQVzz/h_MHz": {"HSE06": 3.13, "DD-PBE0": 3.13, "r²SCAN": 3.04, "PBEsol": 3.08, "PBEsol on the mesh": 3.06}, "η_in_HSE06": 0.31}, {"nucleus": "²⁷Al", "count": 1, "place_Å": "-1.66 -0.98 -2.48", "from_the_nearest_atom_with_the_most_spin_Å": 3.14, "neighbours": "4 N at 1.88 to 1.89 Å", "spin_on_each_atom": {"HSE06": 0.004, "DD-PBE0": 0.004, "r²SCAN": 0.003, "PBEsol": 0.006, "PBEsol on the mesh": 0.006}, "spin_in_its_sphere_in_HSE06": {"s": -0.001, "p": -0.001, "d": 0.003}, "isotropic_a_MHz": {"HSE06": -5.67, "DD-PBE0": -5.55, "r²SCAN": -5.61, "PBEsol": -3.56, "PBEsol on the mesh": -3.45}, "axial_b_MHz": {"HSE06": 0.48, "DD-PBE0": 0.49, "r²SCAN": 0.46, "PBEsol": 0.56, "PBEsol on the mesh": 0.54}, "principal_values_in_HSE06_MHz": [-6.49, -5.82, -4.7], "axis_of_b_in_HSE06": "-0.10 -0.06 0.99", "quadrupole_coupling_eQVzz/h_MHz": {"HSE06": 3.16, "DD-PBE0": 3.16, "r²SCAN": 2.98, "PBEsol": 2.92, "PBEsol on the mesh": 2.9}, "η_in_HSE06": 0.12}, {"nucleus": "¹⁴N", "count": 1, "place_Å": "-0.09 -0.07 -3.00", "from_the_nearest_atom_with_the_most_spin_Å": 3.0, "neighbours": "4 Al at 1.89 to 1.92 Å", "spin_on_each_atom": {"HSE06": 0.042, "DD-PBE0": 0.043, "r²SCAN": 0.045, "PBEsol": 0.05, "PBEsol on the mesh": 0.05}, "spin_in_its_sphere_in_HSE06": {"s": 0.003, "p": 0.029}, "isotropic_a_MHz": {"HSE06": 4.14, "DD-PBE0": 4.14, "r²SCAN": 4.92, "PBEsol": 4.13, "PBEsol on the mesh": 4.09}, "core's_part_of_a_in_HSE06_MHz": -1.0, "axial_b_MHz": {"HSE06": 1.0, "DD-PBE0": 1.0, "r²SCAN": 1.06, "PBEsol": 1.07, "PBEsol on the mesh": 1.09}, "principal_values_in_HSE06_MHz": [6.15, 3.3, 2.99], "axis_of_b_in_HSE06": "0.08 0.04 1.00", "quadrupole_coupling_eQVzz/h_MHz": {"HSE06": 0.25, "DD-PBE0": 0.25, "r²SCAN": 0.25, "PBEsol": 0.27, "PBEsol on the mesh": 0.25}, "η_in_HSE06": 0.48}], "agreement_between_methods": {"about": "Each is against HSE06. The overlap is 1 − Σ|s − s′|/Σ(|s| + |s′|) over all atoms, and is 1 where their spins are the same. The counts and the mean are over the shells above that have a principal value of 5 MHz or more in HSE06, and the mean is of the changes' sizes, in the principal value whose axis lies nearest to that of HSE06's largest. DD-PBE0 has nearly HSE06's share of exact exchange in this host, so their agreement is little test.", "DD-PBE0": {"overlap_of_the_atoms'_spins": 1.0, "shells_with_the_same_sign_of_a": "8 of 8", "same_strongest_shell": true, "mean_change_in_the_largest_principal_value_percent": 1}, "r²SCAN": {"overlap_of_the_atoms'_spins": 0.98, "shells_with_the_same_sign_of_a": "8 of 8", "same_strongest_shell": true, "mean_change_in_the_largest_principal_value_percent": 11}, "PBEsol": {"overlap_of_the_atoms'_spins": 0.94, "shells_with_the_same_sign_of_a": "8 of 8", "same_strongest_shell": true, "mean_change_in_the_largest_principal_value_percent": 24}}, "host_crystal": {"space_group": "P6_3mc", "primitive_cell_Å": ["3.1071 0.0000 0.0000", "-1.5536 2.6908 0.0000", "0.0000 0.0000 4.9789"], "supercell_matrix": [[-4, 0, 0], [1, -2, 2], [2, 5, 0]], "nearest_image_Å": 12.4}, "run_times": ["a rough start in PBEsol or PBEsol+U, an HSE06 relaxation, and the couplings in HSE06 and then in the three other methods, and in PBEsol on a mesh, in VASP (160 atoms): 2,532 s on 16 vCPUs (Intel Xeon).", "a rough start in PBEsol or PBEsol+U and an HSE06 relaxation of the other state, in VASP (160 atoms): 996 s on 16 vCPUs (Intel Xeon)."]}